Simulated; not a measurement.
{"formula": "Sr2Pd3InSn4", "space_group": "P-4m2", "property": "plasma frequency and Fermi velocity", "method": {"name": "r²SCAN", "program": "The DFT code and BoltzTraP2 26.3.1", "known_error": "In our tests on 28 metals, its plasma frequencies missed the measured ones by 13% in the median and were mostly too high, most of all in the magnets Fe and FeSn, at 1.7 and 2.6 times the measured."}, "notes": ["BoltzTraP2 interpolated the bands from 225 irreducible k-points. The sums over the Fermi surface are at 300 K, without spin–orbit coupling. The plasma frequency is Drude's, unscreened. All electrons are taken to have one mean free path λ, which isn't calculated. Correlations that make electrons heavier are left out."], "structure": {"cell": {"a": 4.581, "c": 11.554}, "sites": [["Sr", "2g", 0, 0.5, 0.2557], ["Pd", "1a", 0, 0, 0], ["Pd", "2g", 0, 0.5, 0.625], ["In", "1b", 0.5, 0.5, 0], ["Sn", "1c", 0.5, 0.5, 0.5], ["Sn", "1d", 0, 0, 0.5], ["Sn", "2g", 0, 0.5, 0.854]], "relaxed_in": "r²SCAN", "starting_structure": "a calculated one from the Alexandria database"}, "values": {"plasma_frequency_eV": 4.67, "rms_fermi_velocity_1e5_m_per_s": 7.06, "resistivity_times_mean_free_path_1e-16_ohm_m2": 16.4, "lowest_plasma_frequency_eV": 3.48, "highest_plasma_frequency_eV": 5.16, "resistivity_times_mean_free_path_along_best_axis_1e-16_ohm_m2": 13.6, "resistivity_times_mean_free_path_along_worst_axis_1e-16_ohm_m2": 28.1}, "ground_state": {"method": "r²SCAN", "program": "dft", "energy_above_hull_meV_per_atom": 26, "magnetic_order": "none"}, "notes_on_the_results": {"notes": ["The plasma frequency is 5.16 eV in the ab plane and 3.48 along c, with a root mean square of 4.67. On their own k-mesh, these sums have 0.41 states per eV and atom at the Fermi level.", "The resistivity times λ is 13.6 × 10⁻¹⁶ Ω m² in the ab plane and 28.1 along c, with a harmonic mean of 16.4."]}, "run_times": {"this_property": ["r²SCAN single point with band energies (10 atoms, 196 k-points, bands at 40 k-points): 30 s on 4 vCPUs (AMD EPYC).", "r²SCAN single point with band energies, 4 runs (10 atoms, 196 k-points): from 17 s (bands at 92 k-points) to 43 s (bands at 320 k-points) on 16 vCPUs, summing to 1.8 min.", "BoltzTraP2, band interpolation and Boltzmann transport, 3 runs (10 atoms, 6 bands): from 5 s (40 irreducible k-points) to 7 s (225 irreducible k-points) on 4 vCPUs (AMD EPYC), summing to 18 s.", "Together these used 32 vCPU-minutes."]}}